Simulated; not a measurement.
{"formula": "LaYPdAg", "space_group": "Amm2", "property": "orbital make-up of the electronic states", "method": {"name": "r²SCAN, with Löwdin's projections of the states", "program": "our DFT code", "known_error": "In our tests on 61 crystals, our DFT code and VASP agreed within 0.05 eV on a centre and 1 point on a share nine times in ten, but another choice of orbitals often changes a share by 10 to 60% of itself, and typically moves a centre by 0.1 eV, or by 0.3 for an early metal's d and 0.7 for a metal's p."}, "notes": ["Our DFT code projects the states on free atoms' orbitals, made orthogonal by Löwdin's method, and our own script averages over energy, so counts and shares are approximate.", "A shell's centre is the mean energy of the middle 80% of its filled states, over all its element's atoms, and its marks are the means around their 10% and 90% points. Its count includes its share of the bonds, so a formally empty shell has one too.", "Energies are from the Fermi level, and states are counted down to −12 eV, or −17 for La 5d and Y 4d. A shell may have gaps between its marks, so its centre is a mean and needn't be a level. Weight in a distant band can pull a mark far out, and the centre too.", "Densities of states are of both spins, and are converged to about 5%, except beside narrow peaks and in dips. Those at the Fermi level are averaged over about 0.1 eV, so beside a steep edge they take in its tail.", "The rest of the states lies in shells that aren't named, such as most elements' outer s, or in no orbital, as between the atoms. Most metals' empty p shells aren't projected on, so their neighbours' counts and shares take in part of that weight.", "The d shells of La and Y are wide enough to take in part of the neighbours' states, so their weight in the filled states and at the Fermi level can be too high.", "The f shell of La is empty in the free atom, so its count is mixed in from other states, and its weight in the filled states and at the Fermi level depends much on the projection."], "values": {"filled_shells": {"La 5d": {"electrons_per_atom": 2.3, "centre_eV": -2.02, "lower_mark_eV": -4.7, "upper_mark_eV": -0.3}, "La 4f": {"electrons_per_atom": 0.2, "centre_eV": -2.0, "lower_mark_eV": -4.9, "upper_mark_eV": -0.2}, "Y 4d": {"electrons_per_atom": 1.9, "centre_eV": -1.8, "lower_mark_eV": -4.6, "upper_mark_eV": -0.2}, "Pd 4d": {"electrons_per_atom": 9.3, "centre_eV": -3.26, "lower_mark_eV": -3.9, "upper_mark_eV": -2.6}, "Ag 4d": {"electrons_per_atom": 9.7, "centre_eV": -5.58, "lower_mark_eV": -5.7, "upper_mark_eV": -5.1}}, "states_at_the_fermi_level_per_eV_per_atom": 0.68, "mean_states_per_eV_per_atom_in_ranges_from_the_fermi_level": {"−1.5 to 0 eV": 0.5, "−0.3 to 0 eV": 0.66, "0 to 0.3 eV": 0.85, "0 to 1.5 eV": 1.08}, "shares_at_the_fermi_level_percent": {"La 5d": 37, "Y 4d": 30, "Pd 4d": 4, "La 4f": 4, "Ag 4d": 2, "the rest": 24}, "states_at_the_fermi_level_per_eV_per_atom_of_its_element": {"La 5d": 1.0, "La 4f": 0.1, "Y 4d": 0.83, "Pd 4d": 0.11, "Ag 4d": 0.044}}, "structure": {"cell": {"a": 4.825, "b": 3.91, "c": 10.739}, "sites": [["La", "2a", 0, 0, 0], ["Y", "2b", 0.5, 0, 0.2768], ["Pd", "2a", 0, 0, 0.7251], ["Ag", "2b", 0.5, 0, 0.5634]], "relaxed_in": "r²SCAN", "starting_structure": "a calculated one from the Alexandria database"}, "ground_state": {"method": "r²SCAN", "program": "our DFT code", "energy_above_hull_meV_per_atom": 44, "magnetic_order": "none"}, "notes_on_the_results": {"notes": ["Within 1.5 eV of the Fermi level the density of states, per eV and atom and averaged over about 0.1 eV, is highest (1.35) at the upper end of that range. Within 1.5 eV of the Fermi level it is lowest (0.11) at the lower end of that range."]}, "run_times": {"this_property": ["Our DFT code, r²SCAN single point with density of states (4 atoms, 800 k-points, 4,536-point k-mesh for the density of states): 31 s on 16 vCPUs (AMD EPYC)."]}}